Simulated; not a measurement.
{"formula": "YPtCuGe2", "space_group": "I-4m2", "property": "plasma frequency and Fermi velocity", "method": {"name": "r²SCAN", "program": "The DFT code and BoltzTraP2 26.3.1", "known_error": "In our tests on 28 metals, its plasma frequencies missed the measured ones by 13% in the median and were mostly too high, most of all in the magnets Fe and FeSn, at 1.7 and 2.6 times the measured."}, "notes": ["BoltzTraP2 interpolated the bands from 210 irreducible k-points. The sums over the Fermi surface are at 300 K, without spin–orbit coupling. The plasma frequency is Drude's, unscreened. All electrons are taken to have one mean free path λ, which isn't calculated. Correlations that make electrons heavier are left out."], "structure": {"cell": {"a": 4.125, "c": 10.308}, "sites": [["Y", "2a", 0, 0, 0], ["Pt", "2c", 0, 0.5, 0.25], ["Cu", "2d", 0, 0.5, 0.75], ["Ge", "4e", 0, 0, 0.3819]], "relaxed_in": "r²SCAN", "starting_structure": "a calculated one from the Alexandria database"}, "values": {"plasma_frequency_eV": 5.24, "rms_fermi_velocity_1e5_m_per_s": 7.52, "resistivity_times_mean_free_path_1e-16_ohm_m2": 13.8, "lowest_plasma_frequency_eV": 4.67, "highest_plasma_frequency_eV": 6.23, "resistivity_times_mean_free_path_along_best_axis_1e-16_ohm_m2": 9.82, "resistivity_times_mean_free_path_along_worst_axis_1e-16_ohm_m2": 17.2}, "ground_state": {"method": "r²SCAN", "program": "dft", "energy_above_hull_meV_per_atom": 18, "magnetic_order": "none"}, "notes_on_the_results": {"notes": ["The plasma frequency is 4.67 eV in the ab plane and 6.23 along c, with a root mean square of 5.24. On their own k-mesh, these sums have 0.33 states per eV and atom at the Fermi level.", "The resistivity times λ is 17.2 × 10⁻¹⁶ Ω m² in the ab plane and 9.82 along c, with a harmonic mean of 13.8."]}, "run_times": {"this_property": ["r²SCAN single point with band energies, 3 runs (5 atoms, 512 k-points): from 16 s (bands at 89 k-points) to 26 s (bands at 320 k-points) on 4 vCPUs (AMD EPYC), summing to 65 s.", "BoltzTraP2, band interpolation and Boltzmann transport, 2 runs (5 atoms, 3 bands): 7 s (89 irreducible k-points) and 7 s (210 irreducible k-points) on 4 vCPUs (AMD EPYC).", "Together these used 5.3 vCPU-minutes."]}}